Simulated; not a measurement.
{"material": "amorphous Fe₅₁Co₃₆Nb₁₃", "nominal_atomic_percent": {"Co": 36.0, "Fe": 51.0, "Nb": 13.0}, "how_its_cells_were_made": "The learned potential PET-OMat-S 1.0 cooled 4 melts of about 100 atoms (starting temperature 1700 to 1900 K) at 13 to 44 K/ps, with its pressure corrected to DFT's, to 45% of their starting temperature, and then to 300 K in a few ps. VASP, in r²SCAN at one k-point, with collinear spin from a ferromagnetic start, then relaxed each glass's atoms and volume at 0 K. So fast a quench leaves more disorder than a real glass has, and the composition may really crystallise or unmix.", "cell": "Number 3 of 4. One cell's values scatter about the glass's.", "atoms_in_the_cell": {"Co": 35, "Fe": 50, "Nb": 13}, "structure": {"method": "A learned potential's quench, relaxed in r²SCAN by VASP.", "cubic_cell_side_angstrom": 10.674, "positions_angstrom": {"Co": [[10.22, 0.61, 1.6], [8.08, 6.02, 6.41], [0.51, 5.58, 0.83], [3.29, 3.6, 2.91], [7.76, 8.58, 3.02], [5.56, 5.22, 6.37], [6.31, 1.09, 7.98], [4.31, 10.11, 2.43], [6.06, 9.65, 6.58], [2.74, 6.48, 10.59], [1.78, 7.56, 6.63], [0.56, 9.71, 0.12], [7.36, 0.33, 1.92], [5.09, 8.23, 3.63], [8.74, 4.67, 2.45], [5.68, 7.09, 7.76], [5.33, 3.39, 4.67], [3.15, 5.33, 6.9], [7.77, 8.03, 7.61], [1.77, 5.44, 4.76], [3.45, 7.2, 8.53], [10.32, 7.47, 10.59], [9.56, 9.22, 9.26], [9.52, 4.49, 7.61], [9.6, 6.76, 8.37], [1.52, 7.87, 1.28], [10.35, 8.65, 7.2], [4.85, 3.13, 7.32], [5.18, 7.14, 10.36], [10.14, 10.61, 6.08], [6.23, 2.91, 9.38], [0.32, 3.01, 9.02], [9.75, 2.17, 5.29], [3.99, 7.67, 1.71], [1.82, 9.89, 5.93]], "Fe": [[6.48, 7.43, 5.24], [10.36, 3.13, 0.61], [1.37, 2.01, 2.2], [7.86, 0.84, 5.86], [10.45, 8.88, 2.46], [4.02, 7.45, 5.99], [9.57, 1.71, 7.61], [9.01, 10.65, 3.7], [0.67, 0.33, 4.0], [10.52, 6.32, 6.08], [8.74, 9.46, 0.84], [5.54, 0.71, 0.42], [6.13, 4.16, 2.51], [10.64, 8.55, 4.81], [3.51, 9.32, 7.71], [0.23, 6.55, 3.23], [3.48, 1.39, 1.32], [1.29, 1.6, 6.32], [9.63, 4.45, 4.69], [7.13, 5.04, 4.45], [3.21, 3.34, 5.63], [8.52, 3.09, 9.27], [1.32, 8.22, 9.0], [8.38, 9.01, 5.56], [6.81, 5.0, 0.28], [5.41, 1.83, 2.76], [5.53, 1.39, 5.72], [3.58, 0.93, 6.97], [9.23, 5.16, 10.26], [0.65, 4.28, 2.64], [1.94, 10.25, 2.01], [2.54, 3.03, 8.15], [8.26, 10.28, 7.78], [0.85, 3.98, 6.56], [4.17, 9.72, 5.29], [6.08, 9.0, 1.15], [6.49, 6.65, 2.38], [7.59, 0.35, 9.99], [8.87, 6.88, 1.62], [2.42, 5.9, 2.35], [9.83, 0.94, 9.99], [7.22, 5.32, 8.55], [7.5, 2.41, 3.97], [4.47, 5.4, 1.22], [8.75, 6.85, 4.2], [1.52, 1.25, 10.6], [3.99, 1.58, 9.4], [9.74, 2.42, 3.0], [1.17, 2.93, 4.39], [5.0, 3.14, 0.66]], "Nb": [[6.37, 10.36, 4.06], [4.46, 4.85, 9.17], [2.39, 8.33, 3.82], [4.43, 5.75, 4.04], [5.66, 9.47, 9.04], [7.41, 3.3, 6.63], [7.74, 2.57, 1.03], [3.32, 9.52, 10.55], [2.38, 3.74, 0.33], [1.28, 0.11, 8.36], [7.65, 7.5, 10.09], [1.2, 5.48, 8.8], [3.17, 1.05, 4.14]]}}, "density": {"method": "The volume that VASP's r²SCAN gave after the learned potential's quench.", "known_error": "Against 31 measured amorphous metals it was 3% high on average, and its root-mean-square error in a change was 9%.", "g_per_cm3": 8.28}}